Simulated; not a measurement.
{"formula": "ZnIn2SeS3", "space_group": "P2/m", "property": "Seebeck coefficient against doping and temperature", "of": {"carriers": "electrons"}, "method": {"name": "Boltzmann equation at a constant relaxation time, on r²SCAN's bands with spin–orbit coupling and without rVV10", "program": "The DFT code and BoltzTraP2 26.3.1", "known_error": "In our only tests with gaps over 1 eV in r²SCAN, on three oxides and TiCoSb, whose gaps reach 2.2 eV, it fell short of all 14 measured coefficients, typically by a third."}, "notes": ["BoltzTraP2 interpolated the bands from 200 k-points that symmetry leaves distinct, and misses further points near the edges by about 1 meV.", "Each mass is that of one parabolic band with as many electrons and the same conductivity or Seebeck coefficient.", "The values without an axis are for grains of all orientations side by side. In so low a symmetry the axes are the conductivity's principal ones, which are found anew at each doping and temperature.", "While one sign of carrier conducts, the coefficient depends on how the relaxation time changes with energy, and not on its length. The second set of values has scattering in proportion to the density of states, which in doped crystals missed measurements by more, nearly always falling short, and sometimes had the wrong sign.", "Doping only moves the Fermi level in the static crystal's bands, which is crude at 10²¹ per cm³. Phonon drag and polarons are left out, and whether the crystal can be so doped or so heated isn't calculated.", "The remaining notes are on the crystal's structure and ground state.", "The gap in r²SCAN+rVV10 is typically 20 to 30% too narrow, by our tests."], "caution": "Some of these results are doubtful; see the notes after them.", "values": {"net_doping_per_cm3": [1e+18, 1e+19, 1e+20, 1e+21], "seebeck_coefficient_microvolt_per_K": {"300 K": [-282, -116, -70, -41], "600 K": [-410, -232, -140, -74], "900 K": [-533, -345, -205, -100]}, "seebeck_coefficient_with_scattering_by_density_of_states_microvolt_per_K": {"300 K": [-227, -72, 61, -27], "600 K": [-320, -134, 20, -36], "900 K": [-396, -203, -35, -32]}, "seebeck_coefficient_by_axis_microvolt_per_K": {"best conducting": {"300 K": [-282, -118, -79, -41], "600 K": [-419, -242, -151, -75], "900 K": [-546, -358, -224, -102]}, "second": {"300 K": [-283, -116, -85, -42], "600 K": [-420, -245, -161, -77], "900 K": [-554, -366, -216, -104]}, "third": {"300 K": [-282, -116, -25, -32], "600 K": [-386, -202, -77, -52], "900 K": [-475, -284, -133, -64]}}, "conductivity_over_relaxation_time_1e18_per_ohm_m_s": {"300 K": [0.14, 1.3, 7.5, 41], "600 K": [0.11, 1.0, 6.6, 40], "900 K": [0.077, 0.74, 5.8, 39]}, "conductivity_over_relaxation_time_by_axis_1e18_per_ohm_m_s": {"best conducting": {"300 K": [0.15, 1.4, 9.1, 58], "600 K": [0.12, 1.2, 8.1, 57], "900 K": [0.09, 0.87, 7.1, 55]}, "second": {"300 K": [0.15, 1.4, 8.4, 52], "600 K": [0.12, 1.1, 7.8, 52], "900 K": [0.088, 0.85, 7.1, 51]}, "third": {"300 K": [0.12, 1.2, 5.0, 11], "600 K": [0.093, 0.84, 4.0, 11], "900 K": [0.053, 0.49, 3.0, 10]}}, "undoped_seebeck_coefficient_microvolt_per_K": {"900 K": -584}, "undoped_seebeck_coefficient_with_scattering_by_density_of_states_microvolt_per_K": {"900 K": -889}, "undoped_seebeck_coefficient_by_axis_microvolt_per_K": {"best conducting": {"900 K": -316}, "second": {"900 K": -873}, "third": {"900 K": -698}}, "undoped_conductivity_over_relaxation_time_1e18_per_ohm_m_s": {"900 K": 0.0002}, "undoped_conductivity_over_relaxation_time_by_axis_1e18_per_ohm_m_s": {"best conducting": {"900 K": 0.00028}, "second": {"900 K": 0.00021}, "third": {"900 K": 0.00013}}, "undoped_carriers_of_each_sign_per_cm3": {"900 K": 2100000000000000.0}, "fermi_level_above_the_conduction_band_bottom_eV": {"300 K": [-0.01, 0.08, 0.24, 0.45], "600 K": [-0.1, 0.03, 0.2, 0.44], "900 K": [-0.25, -0.06, 0.14, 0.43]}, "conductivity_mass_in_electron_masses": {"300 K": [0.2, 0.21, 0.38, 0.69], "600 K": [0.25, 0.27, 0.43, 0.71], "900 K": [0.37, 0.38, 0.49, 0.72]}, "seebeck_mass_in_electron_masses": {"300 K": [0.19, 0.2, 0.51, 1.4], "600 K": [0.26, 0.29, 0.6, 1.3], "900 K": [0.45, 0.48, 0.72, 1.2]}, "highest_power_factor_over_relaxation_time_1e10_W_per_m_K2_s": {"300 K": 7.6, "600 K": 23, "900 K": 40}, "doping_at_that_power_factor_per_cm3": {"300 K": 6e+20, "600 K": 7e+20, "900 K": 7e+20}, "seebeck_coefficient_at_that_power_factor_microvolt_per_K": {"300 K": -54, "600 K": -92, "900 K": -120}, "with_a_coefficient_of_at_least_100_microvolt_per_K": {"highest_power_factor_over_relaxation_time_1e10_W_per_m_K2_s": {"300 K": 1.8, "600 K": 23}, "doping_at_that_power_factor_per_cm3": {"300 K": 9e+18, "600 K": 5e+20}, "seebeck_coefficient_at_that_power_factor_microvolt_per_K": {"300 K": -123, "600 K": -100}}, "gap_of_these_bands_eV": 1.64}, "structure": {"cell": {"a": 6.767, "b": 3.913, "c": 12.746, "beta": 99.95}, "sites": [["Zn", "2m", 0.235, 0, 0.7049], ["In", "1a", 0, 0, 0], ["In", "1e", 0.5, 0.5, 0], ["In", "2n", 0.2733, 0.5, 0.3124], ["Se", "2n", 0.3521, 0.5, 0.6216], ["S", "2m", 0.1041, 0, 0.3719], ["S", "2m", 0.2969, 0, 0.8918], ["S", "2n", 0.2013, 0.5, 0.1094]], "relaxed_in": "r²SCAN+rVV10", "starting_structure": "a calculated one, made by putting other elements into a structure from the Materials Project or the Crystallography Open Database and relaxing it with the learned potential PET-OMat"}, "ground_state": {"method": "r²SCAN+rVV10", "program": "dft", "energy_above_hull_meV_per_atom": 13, "magnetic_order": "none"}, "notes_on_the_results": {"notes": ["The bands have a gap of 1.64 eV, against a gap of 1.67 eV without spin–orbit coupling.", "Within 0.3 eV of their bottom, the conduction bands have minima at Γ (one valley), at the zone-boundary point k = (0.5, 0.5, 0) (one valley, 0.20 eV higher) and at the zone-boundary point k = (0, 0, 0.5) (one valley, 0.25 eV higher). Here k is in the reciprocal axes of the conventional cell. Valleys with a barrier of under 15 meV between them count as one.", "The undoped values hang on the gap, and the coefficient above all on the assumption that electrons and holes have the same relaxation time. At 900 K they hold only for a perfect crystal, since a real one's defects can outnumber so few carriers. At 900 K the coefficient can be tens of μV/K off, since the sums count no state over 18 kT from the Fermi level. At 300 and 600 K the gap is too wide for the sums to give them.", "The highest power factor is sought among the dopings of 10¹⁷ to 10²¹ per cm³ that give the coefficient the carriers' own sign, and leave the Fermi level within 0.5 eV of the gap. At 300 and 600 K its coefficient is under 100 μV/K in size, so the carriers' own conduction of heat would leave a poor thermoelectric."]}, "run_times": {"this_property": ["r²SCAN single point (14 atoms, 30 k-points): 9 s on 4 vCPUs (Intel Xeon 6975P-C).", "r²SCAN single point (14 atoms, 120 k-points): 3 s on one H100 GPU.", "r²SCAN single point with band energies, 2 runs (14 atoms, 30 k-points): 8 s (bands at 21 k-points) and 21 s (bands at 87 k-points) on 4 vCPUs (AMD EPYC).", "r²SCAN+SOC single point with band energies, 3 runs (14 atoms, 30 k-points): from 32 s (bands at 39 k-points) to 64 s (bands at 123 k-points) on 16 vCPUs (Intel Xeon), summing to 2.2 min.", "BoltzTraP2, band interpolation and Boltzmann transport (14 atoms, 12 bands, 200 irreducible k-points): 5 s on 4 vCPUs (Intel Xeon).", "BoltzTraP2, band interpolation and search for valleys (14 atoms, 12 bands, 200 irreducible k-points): 3 s on 4 vCPUs (Intel Xeon).", "Together these used 39 vCPU-minutes and 3 s of an H100."]}}